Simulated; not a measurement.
{"formula": "CrGeTe3", "space_group": "Cmc2_1", "property": "magnetic ground state among collinear orders", "method": {"name": "r²SCAN+rVV10", "program": "dft", "known_error": "On metals of V to Ni other than oxides and halides in our tests, it told rightly whether a magnet has a net moment or is an antiferromagnet in 82 of 96, made strong magnets' net moments 14% too large on average, and gave moments to 13 of 22 that have no magnetic order. Its competing phases and elements may have used any of our builds. Put on one zero, their energies agreed within 0.13 meV per atom in nine of ten, but about one magnetic run in fifty ended in another state."}, "notes": ["The moments are spins alone, and a site's is that within a sphere whose radius is about 0.4 of its atom's shortest bond.", "A label such as Te1 counts that element's sites, in the structure's order.", "The values with spin–orbit coupling rest on a further run, with no atom moved and the spins started along c. All the others leave it out.", "Plain r²SCAN's moments in the antiferromagnetic metals that we tested were about right where the measured ones are large, but 1 to 2 μB too high where those are about 2 μB or less. Plain r²SCAN also gives moments, small or large, to many metals that have no magnetic order."], "caution": "Some of these results are doubtful; see the notes after them.", "values": {"magnetic_order": "antiferromagnetic", "kind_of_order_is_decided_in_this_method": true, "net_moment_μB_per_formula_unit": 0.0, "site_moments_μB": {"Cr": [3.09, -3.09], "Ge": [0.05, -0.05], "Te1": [0.08, -0.08], "Te2": [0.08, -0.08], "Te3": [0.17, -0.17]}, "with_spin_orbit": {"sizes_of_spin_moments_μB": {"Cr": 3.1, "Te": 0.1}}, "without_it_on_the_same_k_points": {"sizes_of_spin_moments_μB": {"Cr": 3.09, "Te": 0.1}}, "list_of_orders": [{"order": "the ground state's order (spins opposed in none of the Cr–Cr pairs at 3.99 Å, all at 5.07 Å and all at 7.64 Å)", "energy_meV_per_magnetic_atom": -11.0}, {"order": "spins opposed in none of the Cr–Cr pairs at 3.99 Å, all at 5.07 Å and none at 7.64 Å", "energy_meV_per_magnetic_atom": -10.6}, {"order": "spins opposed in none of the Cr–Cr pairs at 3.99 Å, none at 5.07 Å and all at 7.64 Å", "energy_meV_per_magnetic_atom": -1.4}, {"order": "parallel spins", "energy_meV_per_magnetic_atom": 0}, {"order": "spins opposed in all of the Cr–Cr pairs at 3.99 Å, half at 5.07 Å and half at 7.64 Å", "energy_meV_per_magnetic_atom": 51}]}, "measured": ["Measured on CrGeTe3 (R-3): net moment 0.6 μB/atom (roughly, at 2 K, by SQUID magnetometry, on a single crystal).", "Measured on CrGeTe3 (layered van der Waals honeycomb, R-3): saturation moment per atom 0.6 μB (single crystal, 2 K, isothermal magnetization)."], "structure": {"cell": {"a": 3.994, "b": 19.957, "c": 6.869}, "sites": [["Cr", "4a", 0, 0.1699, 0], ["Ge", "4a", 0, 0.356, 0.0285], ["Te", "4a", 0, 0.0761, 0.7054], ["Te", "4a", 0, 0.2553, 0.3259], ["Te", "4a", 0, 0.4049, 0.6573]], "relaxed_in": "r²SCAN+rVV10", "starting_structure": "a calculated one from the Alexandria database"}, "ground_state": {"method": "r²SCAN+rVV10", "program": "dft", "energy_above_hull_meV_per_atom": 92}, "notes_on_the_results": {"notes": ["By their coarse meshes of k-points, the list's energies can be several meV off.", "The crystal lies 92 meV per atom above another structure of this formula, a measured one (COD 1543733) in space group R-3.", "Spins are parallel out to 3.99 Å, and opposed in all of the Cr–Cr pairs at 5.10 Å and in none at 6.87 Å. The spins form alternating (001) layers, 3.4 Å apart.", "This is the lowest state found from eight collinear starts. The list's distances and energies, per Cr, are from rougher runs with fewer k-points, on the structure relaxed from parallel spins. With the two compared states relaxed and with the full k-points, this state lies 12.5 meV per Cr below parallel spins. The list leaves out further states, from +14.6 up."]}}